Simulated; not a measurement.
{"reaction": "[Au(H₂O)₂]⁺ + C₂H₄NO₂⁻ ⇌ [Au(C₂H₄NO₂)(H₂O)] + H₂O", "what": "Binding of C₂H₄NO₂⁻, to give Au(I) with 1 × glycinate, at a net charge of 0", "ligand": {"name": "glycinate", "as_a_neutral_molecule": "C₂H₅NO₂", "SMILES_without_its_movable_protons,_and_with_its_donors_numbered": "[NH2:1]CC([O-:2])=[O:3]"}, "about": "An equilibrium in water at 25 °C and infinite dilution, of the sort that decides what wet etches, cleans and polishes dissolve and keep in solution. A complex here has one central atom, and is given in its lowest form found, with whatever number of bound waters that has. Ions and ligands are crossed to fill series, so many of these species would really precipitate, polymerise or react further, or form too slowly to be seen, and none of that is considered.", "series": ["Binding of C₂H₄NO₂⁻, to give M(I) with 1 × glycinate, at a net charge of 0", "Binding of L, with a charge of −1, to give Au(I) with 1 × L, at a net charge of 0", "Binding of C₂H₄NO₂⁻, to give Au(I) with n × glycinate, at a net charge of +1 − n"], "method": {"solvent": "There are two models of the water, both inside a continuum. The fuller one gives each solute 12 explicit outer waters, beyond any that are bound to its centre. The other has no outer waters. The continuum has no hydrogen bonds, and hydrates small or highly charged ions too weakly, so without outer waters a reaction that neutralises charge is often too favourable by many powers of ten.", "structures": "The learned potential OrbMol-v2, with a cheap continuum and corrections from DFT, searched the number of bound waters, the donors, the protons' places, the shape and the conformation. The lowest forms were then relaxed in B3LYP-D4 by PySCF, in C-PCM water with SMD's radii, with def2-SVP on H to F, def2-TZVP on heavier atoms (less the main groups' f functions), and diffuse functions on N, chalcogens and halogens. They were ranked by their free energy in ωB97M-V, the main method, less 8 kJ/mol for each bound water, which is our estimate of its gain from outer waters. The lowest was given outer waters, as were any close second and any likely form with one or two more bound waters, which may last only among outer ones. The lowest of those was then taken, by that method and the potential's vibrations, or by DFT's own where those were in doubt. It's used in every method. The model with no outer waters uses the form from which that cluster was begun, which needn't be its own lowest. Except under its clusters, a species is described below as it is with no outer waters.", "outer_waters": "The learned potential searched about 250 arrangements of the outer waters on that form, and B3LYP-D4 relaxed the whole of the likeliest cluster in which the solute keeps its protons and ligands. Its vibrations are from one-sided differences of DFT's forces, less the potential's estimate of their anharmonic error. A solute X has the chemical potential of X(H₂O)₁₂, less that of (H₂O)₁₂ at a twelfth of the liquid's concentration. One minimum so stands for the liquid's many arrangements. Bound waters may come off as it relaxes, which leaves more than 12 outer ones, and those further ones are subtracted at water's own chemical potential. The solute's conformation isn't searched again among the waters, so it may keep an inner hydrogen bond that they would really open. A free ligand, or an ion with only water's ligands, usually has the mean of two or three independent searches. Any CCSD(T) value with outer waters is ωB97M-V's, plus what CCSD(T) changes in the reaction without them, in which each proton is for this counted as H₃O⁺ less H₂O. There is none if a species has another form among the waters.", "free_energies": "All methods share the terms for nuclear motion: a rigid rotor with B3LYP-D4's unscaled harmonic vibrations, from differences of its forces, with Grimme's free-rotor entropy for modes under about 100 cm⁻¹. Small imaginary wavenumbers, which waters' nearly free turns often give, count as real. The terms include the spin's multiplicity and the symmetry number, which for a complex and its clusters is that of its donors on the nearest ideal polyhedron, halved if it's chiral and its ligand isn't. A linear complex has the whole molecule's, if that is larger. Other forms, conformers and orbital degeneracy aren't counted. Solutes are at 1 mol/L, and water is the pure liquid.", "energies": "Final energies are single points by PySCF, in the def2-TZVPD basis with density fitting, in SMD's continuum of water at 25 °C, with SMD18's radii for Br and I and at least 2 Å for each metal. Elements past Kr have def2's scalar-relativistic core potentials, and there is no other relativity, no spin–orbit coupling and no counterpoise correction. The second continuum is C-PCM, with 1.2 times the van der Waals radii (1.32 Å for H, and at least 2.4 Å for metals) and no surface tensions. The values in a vacuum are on the same structures. There most ions with two or more negative charges don't bind their last electrons, which only the basis holds in. CCSD(T) is a composite estimate of its basis limit in a vacuum, with ωB97M-V's solvation energy added: Hartree–Fock in quadruple zeta, MP2's correlation extrapolated from triple and quadruple zeta (both by PySCF), and Psi4's DLPNO-CCSD(T) less its local MP2 in triple zeta, with its normal cut-offs, but for a tight one on pairs and looser ones on triples. The bases are jun-cc-pV(n+d)Z for H, B to F and Al to Cl, cc-pwCVnZ for the d block, and aug-cc-pwCVnZ less its highest diffuse shell for the heavier p block, with core potentials from Cu on. The d block's outer cores and the heavier p block's d shells are correlated, and other cores are frozen. On 14 small reactions of ours, the local approximation was 0.014 eV (0.6% of their mean size) from canonical CCSD(T) on average, and at most 0.04 eV (3%), and bound every complex a little too weakly.", "water": "With outer waters, a water molecule's chemical potential is the step from (H₂O)₁₂ to (H₂O)₁₃, by the means of about 16 searches of each. Without them, it's that of one molecule in the continuum, at 55.34 mol/L.", "properties": "Charges, spins and Wiberg's bond orders are of ωB97M-V's orbitals in SMD, in intrinsic atomic orbitals that are built on the free atoms' Hartree–Fock orbitals. The frontier levels are that calculation's too, where the lowest empty one is often a diffuse state, and the dipole is about the centre of mass.", "tests": "Of 464 species that were searched again with twice the starts, 13 came out over 14 kJ/mol lower with outer waters, which is 2.5 powers of ten in a constant, and 13 as much higher. The largest fall was 25 kJ/mol. Of 925 searches of outer waters on ions that had several, 1 ended over 25 kJ/mol above their middle one, or the lower of two. Such a stray is left out, but wouldn't be noticed in a complex with a ligand, which nearly always has only one. In 189 reactions with no outer waters, ωB97M-V/def2-QZVPPD was 2.9 kJ/mol from the main method on average (4.2% of their free energies' mean size). In 189 reactions with no outer waters, ωB97M-V by Psi4 was 0.9 kJ/mol from the main method on average (1.3% of their free energies' mean size).", "runs": "The runs below include those on rival forms, whose warnings needn't apply to the forms that are used."}, "results": [{"model": "with 12 outer waters", "equation": "[Au(H₂O)₂]⁺ + C₂H₄NO₂⁻ ⇌ [Au(C₂H₄NO₂)(H₂O)] + H₂O", "known_error": "Against 553 binding constants that were measured, or follow from measured constants, ωB97M-V's values with 12 outer waters were 2.5 powers of ten off on average (50% of their mean size), with a mean error of +1.8. The other methods' average misses were: PBE0-D3(BJ) 3.3, r²SCAN-D4 2.9, CCSD(T) 2.5 (on 131). Between like-charged cases that differ only in the ion or the ligand, the 2741 changes were off by 67% of their measured mean size, and 92% of the 1754 of a power of ten or more had the right sign. Within one oxidation state, the 2708 changes were off by 67% of their measured mean size, and 92% of the 1736 of a power of ten or more had the right sign. The check of ωB97M-V, whose marks were 2 powers of ten, 50% and 85%, was missed. For the 172 with a ligand that we class, like this one, as binding by two donors, the mean error was +2.3, with a standard deviation of 1.8. For the 47 with this case's charges, the mean error was +0.0, with a standard deviation of 2.1. For the 20 with this ligand, the mean error was +0.5, with a standard deviation of 1.9. Too few have this ion to give an error for those.", "scatter": "Independent searches of one solute's outer waters scatter by about 6 kJ/mol, which here is a standard deviation of about 1.3 in the value.", "log₁₀ K of binding": {"ωB97M-V": 9.9, "PBE0-D3(BJ)": 9.7, "r²SCAN-D4": 8.6, "CCSD(T)": 12.4}, "agreement": "The 4 methods agree in sign, and span 3.8, or 38% of ωB97M-V's value. They share the structures and the model of the water, whose errors aren't in that spread."}, {"model": "with no outer waters", "equation": "[Au(H₂O)₂]⁺ + C₂H₄NO₂⁻ ⇌ [Au(C₂H₄NO₂)(H₂O)] + H₂O", "known_error": "Against 553 binding constants that were measured, or follow from measured constants, ωB97M-V's values with no outer waters were 9.3 powers of ten off on average (185% of their mean size), with a mean error of +9.3. The other methods' average misses were: PBE0-D3(BJ) 10.0, r²SCAN-D4 10.1, LC-ωPBE-D3(BJ) 10.4, CCSD(T) 9.1 (on 188). Between like-charged cases that differ only in the ion or the ligand, the 2741 changes were off by 121% of their measured mean size, and 93% of the 1754 of a power of ten or more had the right sign. Within one oxidation state, the 2708 changes were off by 120% of their measured mean size, and 93% of the 1736 of a power of ten or more had the right sign. The check of ωB97M-V, whose marks were 2 powers of ten, 50% and 85%, was missed. For the 172 with a ligand that we class, like this one, as binding by two donors, the mean error was +9.8, with a standard deviation of 4.6. For the 47 with this case's charges, the mean error was +7.4, with a standard deviation of 4.2. For the 20 with this ligand, the mean error was +7.0, with a standard deviation of 3.0. Too few have this ion to give an error for those.", "log₁₀ K of binding": {"ωB97M-V": 15.1, "PBE0-D3(BJ)": 17.1, "r²SCAN-D4": 17.3, "LC-ωPBE-D3(BJ)": 16.2, "CCSD(T)": 17.6}, "agreement": "The 5 methods agree in sign, and span 2.5, or 17% of ωB97M-V's value. They share the structures and the model of the water, whose errors aren't in that spread.", "in_another_continuum": {"ωB97M-V in C-PCM": 18.0}}], "free_energy's_parts_kJ_per_mol": {"ωB97M-V energy in a vacuum": -462.6, "ωB97M-V SMD solvation": 358.3, "B3LYP-D4 nuclear motion, with spin and symmetry": 17.9, "total with no outer waters": -86.4, "ωB97M-V change to the model with outer waters": 30.0, "total with 12 outer waters": -56.4}, "species": [{"species": "[Au(H₂O)₂]⁺", "spin": "singlet", "coordination_number": 2, "shape": "linear", "bonds_to_the_centre": [{"donor": "H₂O", "B3LYP-D4_lengths_Å": [2.071, 2.071], "ωB97M-V_bond_orders": [0.32, 0.32]}], "ωB97M-V_charges_e": {"Au": 0.61, "H₂O, on average": 0.2}, "most_positive_proton": {"on": "O", "ωB97M-V_charge_e": 0.456, "B3LYP-D4_bond_length_Å": 0.975}, "ωB97M-V_levels_eV": {"highest filled": -10.307, "lowest empty": 0.31}, "ωB97M-V_dipole_D": 3.7, "ωB97M-V_SMD_solvation_energy_kJ_per_mol": -307.2, "CCSD_T1_diagnostic": 0.0131, "B3LYP-D4_zero_point_energy_kJ_per_mol": 132.3, "B3LYP-D4_symmetric_stretch_of_the_bonds_to_the_centre_cm⁻¹": 413, "symmetry_number": 2, "searched": {"relaxations by the learned potential": 264, "constitutions ranked by DFT": 5, "forms that DFT began to relax": 6}, "its_clusters_with_outer_waters": [{"hydrogen_bonds_given_to_the_outer_waters": 4, "hydrogen_bonds_taken_from_them": 1, "ωB97M-V_charge_on_them_e": 0.39, "B3LYP-D4_bonds_to_the_centre_Å": {"H₂O": [2.047, 2.049]}, "ωB97M-V_chemical_potential_less_that_with_no_outer_waters_kJ_per_mol": -19.6}, {"hydrogen_bonds_given_to_the_outer_waters": 4, "hydrogen_bonds_taken_from_them": 0, "ωB97M-V_charge_on_them_e": 0.42, "B3LYP-D4_bonds_to_the_centre_Å": {"H₂O": [2.046, 2.055]}, "ωB97M-V_chemical_potential_less_that_with_no_outer_waters_kJ_per_mol": -24.2}, {"hydrogen_bonds_given_to_the_outer_waters": 4, "hydrogen_bonds_taken_from_them": 0, "ωB97M-V_charge_on_them_e": 0.4, "B3LYP-D4_bonds_to_the_centre_Å": {"H₂O": [2.044, 2.048]}, "ωB97M-V_chemical_potential_less_that_with_no_outer_waters_kJ_per_mol": -22.8}]}, {"species": "C₂H₄NO₂⁻", "spin": "singlet", "most_positive_proton": {"on": "N", "ωB97M-V_charge_e": 0.298, "B3LYP-D4_bond_length_Å": 1.021}, "ωB97M-V_most_negative_donor's_charge_e": -0.8, "ωB97M-V_levels_eV": {"highest filled": -9.152, "lowest empty": 1.204}, "ωB97M-V_dipole_D": 8.14, "ωB97M-V_SMD_solvation_energy_kJ_per_mol": -314.9, "CCSD_T1_diagnostic": 0.0159, "B3LYP-D4_zero_point_energy_kJ_per_mol": 174.2, "symmetry_number": 1, "searched": {"relaxations by the learned potential": 132, "constitutions ranked by DFT": 1, "forms that DFT began to relax": 1}, "its_clusters_with_outer_waters": [{"hydrogen_bonds_given_to_the_outer_waters": 0, "hydrogen_bonds_taken_from_them": 6, "ωB97M-V_charge_on_them_e": -0.44, "ωB97M-V_chemical_potential_less_that_with_no_outer_waters_kJ_per_mol": -21.5}, {"hydrogen_bonds_given_to_the_outer_waters": 0, "hydrogen_bonds_taken_from_them": 6, "ωB97M-V_charge_on_them_e": -0.46, "ωB97M-V_chemical_potential_less_that_with_no_outer_waters_kJ_per_mol": -17.7}, {"hydrogen_bonds_given_to_the_outer_waters": 0, "hydrogen_bonds_taken_from_them": 5, "ωB97M-V_charge_on_them_e": -0.42, "ωB97M-V_chemical_potential_less_that_with_no_outer_waters_kJ_per_mol": -10.9}]}, {"species": "[Au(C₂H₄NO₂)(H₂O)]", "spin": "singlet", "coordination_number": 2, "shape": "linear", "opposite_each_other": ["H₂O and amine N of C₂H₄NO₂"], "bonds_to_the_centre": [{"donor": "amine N of C₂H₄NO₂", "B3LYP-D4_lengths_Å": [2.045], "ωB97M-V_bond_orders": [0.47]}, {"donor": "H₂O", "B3LYP-D4_lengths_Å": [2.096], "ωB97M-V_bond_orders": [0.28]}], "ωB97M-V_charges_e": {"Au": 0.52, "C₂H₄NO₂": -0.7, "H₂O": 0.18}, "most_positive_proton": {"on": "O", "ωB97M-V_charge_e": 0.453, "B3LYP-D4_bond_length_Å": 0.974}, "ωB97M-V_levels_eV": {"highest filled": -9.545, "lowest empty": 0.684}, "ωB97M-V_dipole_D": 24.6, "ωB97M-V_SMD_solvation_energy_kJ_per_mol": -233.0, "CCSD_T1_diagnostic": 0.0157, "B3LYP-D4_zero_point_energy_kJ_per_mol": 250.2, "symmetry_number": 1, "searched": {"relaxations by the learned potential": 352, "constitutions ranked by DFT": 22, "forms that DFT began to relax": 11}, "other_forms": [{"form": "[Au(C₂H₅NO₂)(OH)]", "spin": "singlet", "shape": "linear", "donors": {"amine N of C₂H₅NO₂": 1, "OH": 1}, "the_ligands'_movable_protons_are_on": {"carboxyl O": 1}, "free_energy_above_it_with_no_outer_waters_kJ_per_mol": {"ωB97M-V": 1.3, "PBE0-D3(BJ)": -2.0, "r²SCAN-D4": -5.9, "LC-ωPBE-D3(BJ)": 0.9}}], "B3LYP-D4_harmonic_wavenumbers_cm⁻¹": "27 78 82 87 154 173 185 418 445 570 579 603 669 708 748 913 961 1062 1165 1196 1332 1359 1405 1438 1580 1588 1593 3092 3153 3457 3510 3712 3779", "B3LYP-D4_atoms_Å": "Au 0.000 0.000 0.000; N 0.584 0.138 -1.955; C 1.875 -0.499 -2.313; C 2.226 -0.364 -3.805; O 1.413 0.236 -4.555; O 3.321 -0.880 -4.152; H 0.618 1.131 -2.211; H -0.157 -0.259 -2.543; H 1.828 -1.566 -2.053; H 2.674 -0.043 -1.713; O -0.577 -0.170 2.008; H -0.444 0.654 2.510; H -1.520 -0.395 2.112", "forms_compared_with_outer_waters": {"about": "Each is from its own search, and as DFT left it. Their free energies are by ωB97M-V and the learned potential's vibrations, and are unsure by about 10 kJ/mol. ", "forms": [{"form": "[Au(C₂H₄NO₂)(H₂O)]", "spin": "singlet", "shape": "linear", "donors": {"amine N of C₂H₄NO₂": 1, "H₂O": 1}, "free_energy_kJ_per_mol": 0}, {"form": "[Au(C₂H₅NO₂)(OH)]", "spin": "singlet", "shape": "linear", "donors": {"amine N of C₂H₅NO₂": 1, "OH": 1}, "the_ligands'_movable_protons_are_on": {"carboxyl O": 1}, "free_energy_kJ_per_mol": 15}]}, "its_clusters_with_outer_waters": [{"hydrogen_bonds_given_to_the_outer_waters": 4, "hydrogen_bonds_taken_from_them": 5, "ωB97M-V_charge_on_them_e": -0.04, "B3LYP-D4_bonds_to_the_centre_Å": {"amine N of C₂H₄NO₂": [2.046], "H₂O": [2.071]}, "ωB97M-V_chemical_potential_less_that_with_no_outer_waters_kJ_per_mol": -17.9}], "the_first_cluster's_B3LYP-D4_atoms_Å": "Au 0.000 0.000 0.000; N 0.427 0.429 -1.954; C 1.826 0.256 -2.396; C 1.995 0.403 -3.912; O 1.245 1.186 -4.547; O 2.906 -0.301 -4.445; H 0.097 1.375 -2.185; H -0.160 -0.236 -2.487; H 2.180 -0.735 -2.089; H 2.462 1.009 -1.906; O -0.490 -0.566 1.931; H -1.071 0.113 2.382; H -1.031 -1.410 1.835; O -2.421 -2.532 -1.263; H -1.843 -2.273 -2.023; H -2.953 -3.272 -1.592; O -0.933 -1.385 -7.705; H -1.651 -2.027 -7.813; H -0.119 -1.931 -7.543; O -1.243 0.073 -5.382; H -0.378 0.495 -5.207; H -1.130 -0.419 -6.231; O -0.872 -1.778 -3.392; H -1.115 -1.170 -4.134; H -0.048 -2.227 -3.696; O 3.063 -0.515 -7.148; H 2.640 0.253 -7.560; H 3.000 -0.348 -6.171; O -0.211 3.144 -3.296; H 0.297 2.492 -3.835; H -1.114 3.101 -3.644; O 4.670 -1.819 -2.987; H 4.058 -1.242 -3.510; H 5.480 -1.876 -3.515; O 1.489 -2.840 -4.410; H 2.026 -2.023 -4.441; H 2.028 -3.444 -3.844; O 3.291 -4.187 -2.814; H 3.008 -4.297 -1.894; H 3.851 -3.369 -2.814; O -1.792 -2.794 1.400; H -2.648 -2.902 1.843; H -2.006 -2.714 0.436; O -1.971 1.301 3.114; H -2.320 1.032 3.979; H -2.759 1.520 2.589; O 1.387 -2.729 -7.213; H 2.007 -1.962 -7.274; H 1.384 -2.939 -6.253"}], "run_times": ["a search by a learned potential (OrbMol-v2, with a cheap continuum), with single points by B3LYP-D4 in C-PCM water in PySCF, 4 runs (3 to 16 atoms): 18 to 152 s each on 8 vCPUs (AMD EPYC).", "relaxation of the likeliest forms by B3LYP-D4 in C-PCM water, in PySCF, 4 runs (3 to 10 atoms): 17 to 96 s each on 4 vCPUs (AMD EPYC).", "a search by a learned potential (OrbMol-v2, with a cheap continuum), with single points and forces by B3LYP-D4 in C-PCM water in PySCF, 2 runs (10 to 19 atoms): 76 to 250 s each on 8 vCPUs (AMD EPYC).", "vibrations by B3LYP-D4 in C-PCM water, in PySCF, 5 runs (3 to 13 atoms): 5 to 352 s each on 4 vCPUs (AMD EPYC, Intel Xeon).", "def2-TZVPD single points in PySCF, in four functionals in SMD water, and in ωB97M-V also in C-PCM and a vacuum, 8 runs (3 to 13 atoms): 11 to 304 s each on 4 vCPUs (AMD EPYC, Intel Xeon).", "a search for forms with more bound waters by a learned potential (OrbMol-v2, with a cheap continuum), with single points by B3LYP-D4 in C-PCM water in PySCF, 2 runs (10 to 16 atoms): 23 to 35 s each on 8 vCPUs (AMD EPYC, Intel Xeon).", "a search of outer waters by a learned potential (OrbMol-v2, with a cheap continuum), 8 runs (43 to 49 atoms): 537 to 921 s each on 32 vCPUs (AMD EPYC).", "relaxation with outer waters by B3LYP-D4 in C-PCM water, in PySCF, 8 runs (43 to 49 atoms): 338 to 1,038 s each on 16 vCPUs (AMD EPYC).", "vibrations with outer waters by B3LYP-D4 in C-PCM water, in PySCF, 8 runs (43 to 49 atoms): 1,168 to 2,257 s each on 32 vCPUs (AMD EPYC, Intel Xeon).", "def2-TZVPD single points in PySCF, in three functionals in SMD water, 3 runs (43 atoms): 1,108 to 1,358 s each on 8 vCPUs (AMD EPYC, Intel Xeon).", "def2-TZVPD single points in PySCF, in three functionals in SMD water, 5 runs (45 to 49 atoms): 602 to 1,150 s each on 16 vCPUs (AMD EPYC).", "relaxation of the likeliest forms by B3LYP-D4 in C-PCM water, in PySCF, 2 runs (13 to 16 atoms): 162 to 356 s each on 8 vCPUs (AMD EPYC)."]}